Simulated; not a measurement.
{"title": "CH₃* → CH₃(g), at a surface Si atom on otherwise H-covered 4H-SiC(0001)", "sort": "desorption of a radical", "process": "epitaxy on 4H-SiC from the vapour, or its doping, pretreatment or contamination", "equation": "CH₃* → CH₃(g)", "surface": "H-covered 4H-SiC(0001): the face that ends in Si. Each dangling bond bears H, except at the reacting site. The site is two neighbouring top atoms (Si and Si), of which the first bears CH₃ and the second H. The step takes place at the first of those two atoms. In the equation, * marks a group on the surface.", "series": [{"series": "desorption of a radical, as the crystal changes (reaction: CH₃* → CH₃(g); face: (0001); cover of the other sites: H; other atom's group: H)", "what_changes": "the crystal", "here": "4H-SiC, at a surface Si atom"}, {"series": "desorption of a radical, as the reaction changes (crystal: 4H-SiC; face: (0001); cover of the other sites: H; other atom's group: H; at a surface Si atom)", "what_changes": "the reaction", "here": "CH₃* → CH₃(g)"}, {"series": "desorption of a radical, as the face changes (reaction: CH₃* → CH₃(g); crystal: 4H-SiC; cover of the other sites: H; other atom's group: H)", "what_changes": "the face", "here": "(0001), at a surface Si atom"}], "method": {"slab": "The slab has 8 atomic layers, and was built at the bulk's r²SCAN+rVV10 lattice constants. Its lowest two layers are held, as is the underside's ending of H. The top's reconstruction and cover were chosen, and weren't tested against others. For this record DFT relaxed all but the 36 held atoms of the slab's 123 (Si₄₈C₄₉H₂₆), in a periodic cell of 10.65 by 10.65 Å at 120° (0.98 nm²) that is 25 Å high.", "dft": "Plane-wave PAW DFT in our DFT code, with a cutoff of 510 eV (around which the plane waves fade out), a 2×2 mesh of k-points shifted from Γ by 0.5 and 0.5 of a step, Gaussian smearing of 0.02 eV and a dipole correction. Each gas is one molecule in a box, at the same cutoff. Structures were converged on r²SCAN+rVV10's own forces, to 0.03 eV/Å unless a doubt says otherwise, by our optimiser, in which a learned potential only chooses the next point. Each energy is then a single point with a search for lower electronic states, magnetic ones included. The values in HSE06-D3(BJ), rev-vdW-DF2, RPBE and ωB97M-V are such single points on r²SCAN+rVV10's structures, and not those methods' own minima or saddles. RPBE has no dispersion term, so can put a state that dispersion binds, as it does a large adsorbed molecule, far too high.", "search": "Where a state's sites or forms were searched, that was done with the potential PET-MAD (PET-MAD-S 1.6, learned from r²SCAN without spin), with D3(BJ) added. DFT relaxed the lowest few, and its lowest is given, passing over any that were seen to have split or swapped atoms. A lower form may exist."}, "known_errors": ["Too few measurements were found to check this sort of step. Against the measured barrier to methyl's desorption from GaAs(001), whose face and coverage needn't be ours, r²SCAN+rVV10 was 0.37 eV too low (19% of its size). On the same structures the error was 0.26 eV (13%) in HSE06-D3(BJ), 0.36 eV (18%) in rev-vdW-DF2, 0.74 eV (38%) in RPBE.", "On our structures, mostly of non-metals, VASP's single points repeated 133 of r²SCAN+rVV10's barriers to 0.008 eV on average (1% of their mean size), and 159 reaction energies to 0.012 eV (1%). A finer k-mesh moved such values by under 0.01 eV on average (under 1%), and by 0.17 eV at most.", "Energies are electronic ones, extrapolated to no smearing, with no zero-point, thermal or entropy terms and no spin–orbit coupling. They hold for this slab and coverage, and the slab's size wasn't varied for this case."], "values": [{"quantity": "desorption energy", "definition": "The energy that it takes to break the Si–C bond and carry the radical to the gas, with the surface relaxed before and after. No path between the two was calculated.", "eV": {"r²SCAN+rVV10": 3.76, "HSE06-D3(BJ)": 4.01, "rev-vdW-DF2": 3.86, "RPBE": 3.28, "ωB97M-V": 4.22}, "agreement": "The slab's 4 methods with dispersion agree on the sign, and span 0.46 eV, or 12% of r²SCAN+rVV10's value. RPBE, without dispersion, has the same sign as r²SCAN+rVV10."}], "states": {"about": "All of these are r²SCAN+rVV10's, unless a key names another method. An atom's number is its place in the cell, and a bonded neighbour is any atom within about 1.3 times the sum of the covalent radii, which at a saddle can be a mere contact. Atoms' moments are Hirshfeld's. A slab's gap and edges are those of the whole thin slab at its k-points, surface states and underside included, so they aren't the material's own. Those points omit Γ, so they can overstate even the slab's gap, and serve only to compare states. Where a molecule has no bound empty level, its LUMO is a state of its box. The dipole is the whole cell's, and is positive where its positive end is on top.", "each": [{"state": "the surface before", "formula": "Si₄₈C₄₉H₂₆", "forms_relaxed_by_dft": 2, "bonded_neighbours_Å": {"Si5": "C120 1.87, C15 1.89, C18 1.89, C19 1.89", "C120": "H122 1.09, H123 1.09, H121 1.09, Si5 1.87"}, "bader_charges_e": {"Si5": 2.9, "C120": -0.78}, "gap_eV": {"r²SCAN+rVV10": 3.16, "HSE06-D3(BJ)": 3.76}, "band_edges_from_the_vacuum_eV": {"r²SCAN+rVV10": {"highest_filled": -6.0, "lowest_empty": -2.84}, "HSE06-D3(BJ)": {"highest_filled": -6.38, "lowest_empty": -2.62}}, "dipole_e_Å": -0.89, "positions_Å": "Si5 1.78 3.08 15.29; C15 0.89 1.54 14.64; C18 3.55 3.08 14.64; C19 0.89 4.61 14.64; C120 1.77 3.08 17.16; H121 2.32 3.94 17.56; H122 0.76 3.11 17.56; H123 2.25 2.18 17.56"}, {"state": "the surface after", "formula": "Si₄₈C₄₈H₂₃", "forms_relaxed_by_dft": 2, "bonded_neighbours_Å": {"Si5": "C18 1.88, C19 1.88, C15 1.88"}, "bader_charges_e": {"Si5": 2.16}, "moments_muB": {"cell": 1.0, "Si5": 0.59}, "gap_eV": {"r²SCAN+rVV10": 1.76, "HSE06-D3(BJ)": 2.19}, "band_edges_from_the_vacuum_eV": {"r²SCAN+rVV10": {"highest_filled": -5.33, "lowest_empty": -3.57}, "HSE06-D3(BJ)": {"highest_filled": -5.57, "lowest_empty": -3.38}}, "dipole_e_Å": -1.0, "positions_Å": "Si5 1.78 3.07 15.22; C15 0.88 1.53 14.63; C18 3.56 3.07 14.63; C19 0.88 4.62 14.63"}, {"state": "CH₃ in the gas", "formula": "CH₃", "bonded_neighbours_Å": {"C1": "H4 1.08, H3 1.08, H2 1.08"}, "bader_charges_e": {"C1": -0.1}, "moments_muB": {"molecule": 1.0, "C1": 0.82}, "homo_lumo_gap_eV": {"r²SCAN+rVV10": 3.84, "HSE06-D3(BJ)": 4.4}}]}, "run_times": ["relaxations with the learned potential PET-MAD and D3(BJ), 2 runs (119 to 123 atoms): 26 to 28 s each on 8 vCPUs (Intel Xeon).", "r²SCAN+rVV10 relaxation in our DFT code, with the learned potential PET-MAD choosing the steps, 4 runs (119 to 123 atoms): 33 to 149 s each on 16 vCPUs (AMD EPYC).", "r²SCAN+rVV10 single point in our DFT code, with a search for lower electronic states, 4 runs (119 to 123 atoms): 60 to 73 s each on 16 vCPUs (AMD EPYC).", "rev-vdW-DF2 single point in our DFT code, with a search for lower electronic states, 2 runs (119 to 123 atoms): 48 to 53 s each on 16 vCPUs (AMD EPYC).", "RPBE single point in our DFT code, with a search for lower electronic states, 2 runs (119 to 123 atoms): 34 to 67 s each on 16 vCPUs (AMD EPYC).", "HSE06-D3(BJ) single point in our DFT code, with a search for lower electronic states, 2 runs (119 to 123 atoms): 13 to 15 s each on one H200.", "ωB97M-V single point in our DFT code, with a search for lower electronic states, 2 runs (119 to 123 atoms): 35 to 38 s each on one H200.", "r²SCAN+rVV10 relaxation of a molecule in our DFT code, with the learned potential PET-MAD choosing the steps (4 atoms): 38 s on 8 vCPUs (AMD EPYC).", "r²SCAN+rVV10 single point of a molecule in our DFT code, with a search for lower electronic states (4 atoms): 19 s on 8 vCPUs (AMD EPYC).", "rev-vdW-DF2 single point of a molecule in our DFT code, with a search for lower electronic states (4 atoms): 12 s on 8 vCPUs (AMD EPYC).", "RPBE single point of a molecule in our DFT code, with a search for lower electronic states (4 atoms): 8 s on 8 vCPUs (AMD EPYC).", "HSE06-D3(BJ) single point of a molecule in our DFT code, with a search for lower electronic states (4 atoms): 12 s on 8 vCPUs (AMD EPYC).", "ωB97M-V single point of a molecule in our DFT code, with a search for lower electronic states (4 atoms): 27 s on 8 vCPUs (AMD EPYC)."]}